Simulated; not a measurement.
{"formula": "KPb2TiBr8", "space_group": "P-1", "property": "refractive index and optical absorption", "method": {"name": "r²SCAN+U+rVV10 by independent particles, moved to HSE06's gap, without excitons, local fields, phonons or spin–orbit coupling", "program": "dft", "known_error": "We have no test on magnets, and in our tests on 54 other crystals with direct gaps over 1.2 eV, it missed the refractive index measured below the gap by 3% on average."}, "notes": ["In a magnet one shift for all transitions is crude, and those within an ion's own shell, which colour many such crystals, are missing. If p, d or f levels of Pb form a band edge, spin–orbit coupling mixes them, which can brighten a weak or forbidden transition, though not one that parity forbids, and can shrink the spread between polarisations.", "Spin–orbit coupling, which is left out, narrows the band gap by an estimated 0.06 eV, and may move the onsets by as much.", "The onsets share the error of HSE06's gap. In our tests on 44 magnetic insulators of 3d metals, HSE06 missed the measured gap, mostly an edge of absorption, by 0.7 eV on average, and was usually too wide.", "Coordinates of k are in the reciprocal axes of the conventional cell.", "The remaining notes are on the crystal's structure and ground state.", "In our tests on five chlorides and bromides, the gap in r²SCAN with a U was up to 1.5 eV too narrow.", "r²SCAN+U+rVV10 can choose the wrong magnetic order, or give one to a crystal that really has none.", "A U can give moments to a compound with one d electron that really has none, as it does the metal SrVO₃, and VO₂, whose ions really pair.", "With a U, an order of the d orbitals can distort a crystal far more than it really does."], "caution": "The crystal's structure or ground state is in some doubt; see the notes after the results.", "structure": {"cell": {"a": 6.497, "b": 7.137, "c": 8.523, "alpha": 89.35, "beta": 72.16, "gamma": 83.93}, "sites": [["K", "1a", 0, 0, 0], ["Pb", "2i", 0.3707, 0.5519, 0.2784], ["Ti", "1b", 0, 0, 0.5], ["Br", "2i", 0.1275, 0.2965, 0.6043], ["Br", "2i", 0.2316, 0.7891, 0.6417], ["Br", "2i", 0.2467, 0.4098, 0.0141], ["Br", "2i", 0.3318, 0.9616, 0.2284]], "relaxed_in": "r²SCAN+U+rVV10 (U = 1.4 eV on Ti)", "starting_structure": "a calculated one from the Alexandria database"}, "values": {"refractive_index_at_long_wavelengths": 2.09, "electronic_permittivity": 4.38, "refractive_index_at_589_nm": 2.19, "refractive_index_at_589_nm_by_polarisation": {"at 32° from a": 2.14, "at 19° from c": 2.19, "at 42° from b": 2.23}, "birefringence_at_long_wavelengths": 0.067, "birefringence_at_589_nm": 0.088, "abbe_number": null, "onset_of_direct_absorption_at_1_per_μm_eV": 2.73, "onset_above_band_gap_eV": 0.22, "onset_of_direct_absorption_at_10_per_μm_eV": 4.03, "direct_absorption_at_589_nm_per_μm": 0, "efficiency_of_an_ideal_solar_cell_0.5_μm_thick_by_direct_absorption_percent": 4.1}, "ground_state": {"method": "r²SCAN+U+rVV10", "program": "dft", "energy_above_hull_meV_per_atom": 48, "magnetic_order": "ferromagnetic", "kind_of_order_is_decided_in_this_method": false}, "notes_on_the_results": {"notes": ["Every transition is moved up by 0.79 eV, which makes the least direct gap 2.51 eV, as in HSE06. That is also its band gap.", "The transition across r²SCAN+U+rVV10's least direct gap, at the zone-boundary point k = (0.5, 0.5, 0.5), is forbidden or nearly so: its Kane energy 2|p|²/m is under 0.01 eV. The first transition at that point whose mean Kane energy is 1 eV or more lies 2.15 eV higher.", "Some polarisation reaches 1 per μm at 2.71 eV, and each has done so by 3.36 eV. But they don't all reach it at once until 3.56 eV.", "Up to 10 eV, the mean ε₂, smoothed by 0.1 eV, has a peak of 8.1 at 6.3 eV.", "The mean index rises by 0.0855 from 656 to 486 nm, for an Abbe number of 13.9, which doesn't count, since the crystal absorbs at or near those wavelengths.", "Sunlight (AM1.5G) offers 6.0 mA/cm² above the band gap of 2.51 eV, of which a film 500 nm thick on a mirror, with no reflection at its front, absorbs 2.0. With only the radiative loss of a perfect absorber with that gap, a film's efficiency would be 4.1%.", "The remaining notes are on the crystal's structure and ground state.", "The crystal's relaxation moved far from the starting structure.", "The crystal's relaxation began in space group P2/m with 12 atoms in the primitive cell, and didn't keep that symmetry.", "The magnetic order is undecided, since the lowest states are too close to rank with confidence.", "The gap depends on the order: in r²SCAN+U+rVV10 and on the same k-points, another state, with opposed spins and no net moment, has a gap that is 0.10 eV wider."]}, "run_times": {"this_property": ["HSE06 single point with band energies (12 atoms, 24 k-points, bands at 5 k-points, spin-polarised): 91 s on 16 vCPUs (Intel Xeon).", "r²SCAN+U+rVV10 single point with independent-particle optics (12 atoms, 120 k-points, 60-point k-mesh for the optics, 124 bands, k·p interpolation between the k-points, spin-polarised): 40 s on 16 vCPUs (AMD EPYC).", "r²SCAN+U+rVV10 single point with independent-particle optics (12 atoms, 120 k-points, 1 k-point for the optics, 29 empty bands, spin-polarised): 55 s on 16 vCPUs (AMD EPYC).", "Together these used 50 vCPU-minutes."]}}